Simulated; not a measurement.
{"material": "amorphous Hf₆₃Zr₂₂Ti₁₅ oxide", "family": "amorphous high-κ oxides", "design": {"base": "Hf", "second": "Zr", "second_percent": 22, "third": "Ti", "third_percent": 15, "fourth": null, "fourth_percent": 0, "nitrogen": 0}, "nominal_atomic_percent": {"Hf": 21.0, "O": 66.67, "Ti": 5.0, "Zr": 7.33}, "method": "One cell of this glass, which learned potentials quenched from the melt and DFT then relaxed. One cell's values scatter about the glass's. Springs kept the hot anions from pairing. So fast a quench leaves more disorder than a real glass has, and the composition may really crystallise or unmix. VASP then calculated the cells in r²SCAN+rVV10 at one k-point, without spin. A cell counts as relaxed if no force is over 0.15 eV/Å. A learned potential proposes how the ions follow a strain or a field, and directions in which it slides are pinned. That can leave one cell's modulus a fifth too high. The moduli are Voigt's averages, an upper bound. Neighbours are counted within 1.32 times the cation's usual distance to its three nearest anions, and their means are over the cations. The mean bond length averages each kind of bond's median. The formation energy is from the elements' crystals and molecules, whose runs had their own cutoff and k-meshes, with no correction. The electrons' responses are plain r²SCAN's. The spectrum is of independent electrons on a finer mesh, with the empty bands raised by HSE06's shift. Tauc's line is fitted where α is 30,000 to 200,000 per cm, and no gap is given where it ends well below the cells' lowest transitions. The index is at 633 nm, from ε∞ in a finite field, with that spectrum's dispersion.", "check_against_measurements": {"summary": "Against measurements on dense films and bulk glasses of oxides and oxynitrides, this method's mean error, and its root-mean-square error in a change, were: density 1% low and 5% (45 cases); Young's modulus 18% low and 21% (29 cases); index 1% high and 3% (34 cases); dielectric constant κ 3% low and 37% (76 cases); Tauc gap 13% low and 23% (31 cases, and 1 with no value). Over amorphous materials of all sorts, they were 1% high and 2% for 50 bond lengths, and 1% high and 13% for 53 coordination numbers. No formation energy or thermal conductivity was compared.", "properties": {"density": {"bar": "met", "least_change_taken_as_resolved": "12%"}, "Young's modulus": {"bar": "missed, with an error in a change of 21% (23% among films), against a bar of 11% and 64% for predicting no change", "least_change_taken_as_resolved": "26%"}, "refractive index": {"bar": "missed, with an error in a change of 4.1% among films, against a bar of 3.5% and 19% for predicting no change", "least_change_taken_as_resolved": "7%"}, "dielectric constant κ": {"bar": "missed, with an error in a change of 37% (45% among films), against a bar of 15% and 90% for predicting no change", "least_change_taken_as_resolved": "57%"}, "Tauc gap": {"bar": "missed, with an error in a change of 23%, against a bar of 9% and 39% for predicting no change", "least_change_taken_as_resolved": "26%"}, "mean bond length": {"bar": "missed, with an error in a change of 2.7% among films, against a bar of 2% and 22% for predicting no change", "least_change_taken_as_resolved": "4%"}, "mean coordination number": {"bar": "missed, with an error in a change of 13% (15% among films), against a bar of 10% and 69% for predicting no change", "least_change_taken_as_resolved": "17%"}}}, "atoms_in_the_cell": {"Hf": 21, "O": 68, "Ti": 5, "Zr": 8}, "density_g_per_cm3": 7.878, "youngs_modulus_gpa": 148.494, "mean_coordination": 6.471, "mean_bond_length_angstrom": 2.093, "formation_energy_ev_per_atom": -3.665, "bulk_modulus_gpa": 141.742, "shear_modulus_gpa": 56.019, "failures": [], "structure_from_the_learned_potential": {"cubic_cell_side_angstrom": 10.731, "positions_angstrom": {"Hf": [[0.595, 5.965, 10.394], [2.908, 0.971, 6.227], [0.414, 6.208, 2.876], [0.66, 1.745, 8.748], [5.796, 7.405, 3.888], [7.948, 4.679, 4.833], [4.883, 5.863, 10.037], [3.298, 5.18, 4.552], [2.538, 4.424, 7.781], [7.536, 1.789, 10.23], [8.318, 6.941, 7.399], [4.963, 8.505, 7.024], [10.175, 3.082, 0.91], [5.531, 1.921, 4.605], [5.75, 4.504, 2.176], [4.341, 2.65, 10.577], [9.309, 4.111, 8.574], [8.448, 1.712, 3.267], [0.341, 9.706, 3.186], [2.388, 8.34, 5.096], [8.104, 9.532, 4.931]], "O": [[4.481, 4.051, 8.888], [1.563, 7.842, 7.049], [4.41, 3.478, 3.656], [1.802, 4.093, 3.596], [7.754, 0.517, 8.483], [8.923, 4.988, 6.739], [1.805, 6.544, 4.304], [0.582, 4.187, 9.05], [4.311, 6.86, 8.104], [9.245, 10.68, 6.338], [10.293, 7.898, 3.24], [2.412, 5.815, 9.344], [0.753, 9.554, 5.194], [4.446, 5.98, 3.074], [3.06, 1.026, 9.7], [9.244, 8.836, 8.441], [1.055, 2.212, 0.094], [7.45, 8.575, 3.156], [6.506, 0.631, 2.69], [1.523, 1.919, 5.047], [9.737, 6.954, 0.673], [8.863, 4.466, 10.68], [1.349, 0.696, 2.522], [1.431, 4.683, 6.171], [7.215, 0.787, 5.133], [3.777, 0.97, 4.224], [6.746, 5.984, 6.11], [10.284, 2.641, 2.909], [4.702, 1.817, 6.419], [1.744, 6.927, 1.38], [5.577, 1.158, 10.01], [9.079, 8.06, 5.938], [4.993, 8.523, 2.397], [6.84, 5.689, 8.919], [6.208, 3.108, 0.613], [5.723, 9.414, 10.542], [7.425, 3.08, 8.378], [7.816, 8.05, 10.353], [6.447, 5.927, 0.755], [6.802, 8.162, 7.915], [1.244, 0.297, 7.344], [3.95, 7.385, 0.043], [9.239, 10.583, 3.517], [8.993, 2.745, 5.039], [10.083, 2.546, 7.274], [3.545, 9.737, 6.059], [9.848, 5.095, 4.094], [9.491, 6.191, 8.959], [8.058, 10.419, 0.118], [3.215, 9.711, 0.583], [3.429, 1.843, 1.398], [4.177, 4.555, 0.719], [0.281, 9.599, 1.169], [6.711, 3.294, 5.918], [4.083, 4.627, 6.36], [2.318, 2.499, 7.726], [3.307, 9.207, 8.608], [5.485, 10.152, 8.147], [2.341, 8.914, 3.168], [8.498, 1.978, 1.291], [7.009, 3.245, 3.399], [6.963, 5.782, 3.426], [6.258, 8.792, 5.403], [9.528, 2.274, 9.703], [4.167, 7.251, 5.3], [0.889, 7.916, 9.671], [0.281, 10.636, 9.626], [0.415, 4.791, 1.302]], "Ti": [[2.452, 7.65, 8.668], [7.094, 9.581, 9.146], [8.079, 6.23, 10.586], [4.342, 10.375, 9.673], [3.237, 8.114, 1.542]], "Zr": [[9.805, 8.924, 10.442], [2.573, 2.187, 3.16], [0.223, 3.489, 5.02], [1.687, 0.308, 0.547], [5.941, 4.468, 7.364], [10.707, 9.506, 7.132], [6.639, 9.707, 1.68], [8.165, 1.671, 6.812]]}}, "structure_relaxed_by_dft": {"cubic_cell_side_angstrom": 10.696, "positions_angstrom": {"Hf": [[0.591, 5.933, 10.357], [2.906, 0.957, 6.205], [0.361, 6.221, 2.843], [0.682, 1.753, 8.715], [5.761, 7.385, 3.856], [7.915, 4.668, 4.822], [4.847, 5.838, 10.015], [3.258, 5.171, 4.538], [2.539, 4.428, 7.74], [7.514, 1.803, 10.204], [8.307, 6.925, 7.404], [4.954, 8.447, 6.983], [10.159, 3.06, 0.918], [5.512, 1.91, 4.593], [5.701, 4.476, 2.181], [4.306, 2.635, 10.527], [9.277, 4.097, 8.551], [8.416, 1.71, 3.261], [0.346, 9.699, 3.179], [2.366, 8.306, 5.087], [8.091, 9.481, 4.906]], "O": [[4.45, 4.034, 8.862], [1.57, 7.821, 7.039], [4.386, 3.475, 3.65], [1.786, 4.079, 3.571], [7.733, 0.522, 8.459], [8.902, 4.978, 6.724], [1.773, 6.538, 4.258], [0.591, 4.175, 9.008], [4.311, 6.796, 8.074], [9.214, 10.633, 6.32], [10.214, 7.911, 3.252], [2.417, 5.783, 9.339], [0.761, 9.549, 5.183], [4.396, 5.98, 3.04], [3.051, 1.02, 9.623], [9.192, 8.804, 8.42], [1.084, 2.22, 0.079], [7.414, 8.538, 3.136], [6.471, 0.635, 2.674], [1.519, 1.916, 5.03], [9.713, 6.916, 0.712], [8.833, 4.445, 10.66], [1.318, 0.714, 2.495], [1.455, 4.701, 6.118], [7.197, 0.774, 5.103], [3.767, 0.961, 4.211], [6.733, 5.976, 6.109], [10.257, 2.631, 2.918], [4.703, 1.788, 6.417], [1.721, 6.915, 1.371], [5.565, 1.139, 10.006], [9.073, 8.026, 5.936], [4.971, 8.5, 2.363], [6.83, 5.666, 8.919], [6.18, 3.118, 0.598], [5.721, 9.359, 10.477], [7.406, 3.075, 8.362], [7.804, 8.013, 10.339], [6.393, 5.921, 0.773], [6.775, 8.118, 7.894], [1.256, 0.288, 7.333], [3.9, 7.376, 0.004], [9.205, 10.55, 3.499], [8.952, 2.749, 5.027], [10.057, 2.539, 7.25], [3.544, 9.692, 6.035], [9.797, 5.086, 4.068], [9.475, 6.167, 8.959], [8.049, 10.389, 0.124], [3.221, 9.69, 0.571], [3.426, 1.799, 1.387], [4.129, 4.521, 0.726], [0.322, 9.54, 1.165], [6.683, 3.286, 5.899], [4.078, 4.6, 6.326], [2.318, 2.507, 7.671], [3.319, 9.163, 8.567], [5.48, 10.12, 8.097], [2.342, 8.895, 3.154], [8.469, 1.977, 1.292], [6.974, 3.233, 3.389], [6.914, 5.756, 3.418], [6.245, 8.752, 5.379], [9.513, 2.27, 9.68], [4.145, 7.21, 5.286], [0.874, 7.883, 9.63], [0.262, 10.604, 9.596], [0.411, 4.77, 1.299]], "Ti": [[2.461, 7.618, 8.674], [7.09, 9.548, 9.098], [8.035, 6.2, 10.596], [4.351, 10.338, 9.622], [3.215, 8.093, 1.539]], "Zr": [[9.777, 8.905, 10.424], [2.558, 2.184, 3.143], [0.22, 3.482, 4.997], [1.696, 0.309, 0.532], [5.917, 4.462, 7.347], [10.685, 9.459, 7.122], [6.619, 9.679, 1.661], [8.148, 1.659, 6.779]]}}, "run_times": ["melt and quench on the learned potential PET-MAD-S 1.6 (with VASP's single points, to correct its pressure), 6 runs (99 to 102 atoms): 5,166 to 8,973 s each on 4 vCPUs (AMD EPYC, Intel Xeon).", "r²SCAN+rVV10 relaxation in VASP, 6 runs (99 to 102 atoms): 295 to 9,834 s each on 16 vCPUs (AMD EPYC, Intel Xeon).", "r²SCAN response to a field in VASP, 4 runs (99 to 102 atoms): 966 to 1,153 s each on 16 vCPUs (Intel Xeon).", "r²SCAN+rVV10 force constants in VASP, 4 runs (99 to 102 atoms): 782 to 1,174 s each on 16 vCPUs (AMD EPYC, Intel Xeon).", "r²SCAN+rVV10 elastic constants in VASP, 6 runs (99 to 102 atoms): 1,197 to 2,695 s each on 16 vCPUs (AMD EPYC, Intel Xeon).", "HSE06 levels in VASP, 4 runs (99 to 102 atoms): 181 to 387 s each on 16 vCPUs (AMD EPYC, Intel Xeon).", "r²SCAN optical spectrum in VASP, 4 runs (99 to 102 atoms): 573 to 1,165 s each on 16 vCPUs (AMD EPYC, Intel Xeon)."]}